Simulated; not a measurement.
{"formula": "C12H12Cl4N2Pt", "space_group": "P-1", "property": "spin–orbit splittings at the band edges", "method": {"name": "r²SCAN with spin–orbit coupling", "program": "dft", "known_error": "In our tests on 11 semiconductors with no atom heavier than tellurium, r²SCAN's split-off energies were typically 5% under the measured ones (in Carrier and Wei, arXiv:cond-mat/0403409), while its gaps are usually too narrow, and its spin splittings have had only one test against measurement (Sakano et al., arXiv:1205.3005)."}, "notes": ["The bands, and so the gap, were made self-consistent with spin–orbit coupling, with no atom moved.", "The crystal has an inversion, which with time reversal keeps every level twofold, so no band's spins are split.", "Coordinates of k are in the reciprocal axes of the conventional cell.", "The remaining notes are on the crystal's structure and ground state.", "With spin–orbit coupling a gap in r²SCAN+rVV10 is usually too narrow, so it needn't be nearer the real one than the gap without."], "caution": "The crystal's structure or ground state is in some doubt; see the notes after the results.", "structure": {"cell": {"a": 6.77, "b": 7.532, "c": 7.793, "alpha": 97.24, "beta": 110.62, "gamma": 104.28}, "sites": [["N", "2i", 0.2638, 0.7645, 0.7551], ["H", "2i", 0.0839, 0.5786, 0.1656], ["H", "2i", 0.2077, 0.2454, 0.5811], ["H", "2i", 0.1996, 0.9134, 0.5476], ["H", "2i", 0.3202, 0.6054, 0.953], ["H", "2i", 0.4314, 0.8352, 0.8041], ["H", "2i", 0.4531, 0.6419, 0.377], ["Pt", "1a", 0, 0, 0], ["C", "2i", 0.0293, 0.4654, 0.2277], ["C", "2i", 0.1004, 0.2812, 0.4598], ["C", "2i", 0.1242, 0.8091, 0.6087], ["C", "2i", 0.1827, 0.421, 0.377], ["C", "2i", 0.1934, 0.6317, 0.8381], ["C", "2i", 0.4167, 0.5225, 0.4385], ["Cl", "2i", 0.2535, 0.2172, 0.9344], ["Cl", "2i", 0.2913, 0.9617, 0.2443]], "relaxed_in": "r²SCAN+rVV10", "starting_structure": "a measured one from the Crystallography Open Database"}, "values": {"r²SCAN_gap_without_the_coupling_eV": 1.07, "r²SCAN_gap_with_the_coupling_eV": 0.8, "valence_top_at": "zone-boundary point k = (0, 0.5, 0)", "conduction_bottom_at": "Γ", "valence_spin_splitting_meV": 0, "valence_spin_splitting_coefficient_α_eV_Å": 0, "conduction_spin_splitting_meV": 0, "conduction_spin_splitting_coefficient_α_eV_Å": 0}, "ground_state": {"method": "r²SCAN+rVV10", "program": "dft", "energy_above_hull_meV_per_atom": 188, "magnetic_order": "none"}, "notes_on_the_results": {"notes": ["Without the coupling, neither edge is a threefold level that lies clear of the other bands, so no split-off energy is given.", "The remaining notes are on the crystal's structure and ground state.", "In our tests on crystals of molecules, so narrow a gap in r²SCAN+rVV10 was typically 25 to 40% narrower than HSE06's."]}, "run_times": {"this_property": ["r²SCAN single point, 2 runs (31 atoms): 7 s (36 k-points) and 12 s (120 k-points) on 16 vCPUs (AMD EPYC).", "r²SCAN single point with band energies, 2 runs (31 atoms, 36 k-points): 8 s (bands at 37 k-points) and 16 s (bands at 144 k-points) on 16 vCPUs (AMD EPYC).", "r²SCAN+SOC single point with band energies (31 atoms, 36 k-points, with a search for the band edges over many further k-points): 21 s on 16 vCPUs (AMD EPYC).", "Together these used 17 vCPU-minutes."]}}